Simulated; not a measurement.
{"formula": "YSeF", "space_group": "P6_3/mmc", "property": "effective masses", "method": {"name": "r²SCAN without spin–orbit coupling or phonons, as the bare bands' conductivity masses, averaged over each edge's carriers at 300 K", "program": "The DFT code and BoltzTraP2 26.3.1", "known_error": "In our tests against HSE06 with spin–orbit coupling, r²SCAN's mean masses were 8% off for the electrons of 12 semiconductors and 13% off for the holes of nine, which were mostly too light."}, "notes": ["A carrier's mass is the harmonic mean over directions.", "The distance to the next band is the least at one k-point, among the states within 0.1 eV of the edge.", "Spin–orbit coupling splits a degenerate valence top, and can make the holes' density-of-states mass lighter.", "The remaining notes are on the crystal's structure and ground state.", "The gap in r²SCAN is typically 20 to 30% too narrow, by our tests."], "caution": "The crystal's structure or ground state is in some doubt; see the notes after the results.", "structure": {"cell": {"a": 4.082, "c": 17.804}, "sites": [["Y", "2a", 0, 0, 0], ["Y", "2c", "1/3", "2/3", 0.25], ["Se", "4f", "1/3", "2/3", 0.089], ["F", "2b", 0, 0, 0.25], ["F", "2d", "1/3", "2/3", 0.75]], "relaxed_in": "r²SCAN", "starting_structure": "a calculated one from the Alexandria database"}, "values": {"electron_mass_mₑ": 0.64, "electron_masses_by_direction_mₑ": {"in the ab plane": 0.55, "along c": 0.94}, "electron_density_of_states_mass_mₑ": 1.6, "effective_density_of_conduction_states_at_300_K_per_cm3": 4.9e+19, "conduction_bottom_at": "M", "distance_to_the_next_conduction_band_eV": 0.05, "hole_mass_mₑ": 0.73, "hole_masses_by_direction_mₑ": {"in the ab plane": 0.55, "along c": 2.1}, "hole_density_of_states_mass_mₑ": 1.3, "effective_density_of_valence_states_at_300_K_per_cm3": 3.7e+19, "valence_top_at": "Γ", "distance_to_the_next_valence_band_eV": 0.0}, "ground_state": {"method": "r²SCAN", "program": "dft", "energy_above_hull_meV_per_atom": 39, "magnetic_order": "none"}, "notes_on_the_results": {"notes": ["Two bands meet at the valence top, to within 5 meV.", "The remaining notes are on the crystal's structure and ground state.", "Another structure of this formula, one from the Materials Project in space group P2_1/m, lies 27 meV per atom below the crystal."]}, "run_times": {"this_property": ["r²SCAN single point with band energies, 2 runs (12 atoms, 72 k-points, bands at 28 k-points): 16 to 25 s each on 4 vCPUs (Intel Xeon).", "r²SCAN single point with band energies, 4 runs (12 atoms, 72 k-points): from 10 s (bands at 320 k-points) to 12 s (bands at 116 k-points) on 16 vCPUs, summing to 43 s.", "BoltzTraP2, band interpolation and Boltzmann transport (12 atoms, 6 bands, 262 irreducible k-points): 20 s on 4 vCPUs (Intel Xeon).", "Together these used 16 vCPU-minutes."]}}